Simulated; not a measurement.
{"formula": "AuSn3Se2", "space_group": "I4/mmm", "property": "orbital make-up of the electronic states", "method": {"name": "r²SCAN+rVV10, with Löwdin's projections of the states", "program": "our DFT code", "known_error": "In our tests on 61 crystals, our DFT code and VASP agreed within 0.05 eV on a centre and 1 point on a share nine times in ten, but another choice of orbitals often changes a share by 10 to 60% of itself, and typically moves a centre by 0.1 eV, or by 0.3 for an early metal's d and 0.7 for a metal's p."}, "notes": ["Our DFT code projects the states on free atoms' orbitals, made orthogonal by Löwdin's method, and our own script averages over energy, so counts and shares are approximate.", "A shell's centre is the mean energy of the middle 80% of its filled states, over all its element's atoms, and its marks are the means around their 10% and 90% points. Its count includes its share of the bonds, so a formally empty shell has one too.", "Energies are from the Fermi level, and states are counted down to −12 eV, or −17 for Sn 5s, Sn 5p and Se 4p. A shell may have gaps between its marks, so its centre is a mean and needn't be a level. Weight in a distant band can pull a mark far out, and the centre too.", "Densities of states are of both spins, and are converged to about 5%, except beside narrow peaks and in dips. Those at the Fermi level are averaged over about 0.1 eV, so beside a steep edge they take in its tail.", "The rest of the states lies in shells that aren't named, such as most elements' outer s, or in no orbital, as between the atoms. Most metals' empty p shells aren't projected on, so their neighbours' counts and shares take in part of that weight.", "These states are calculated without spin–orbit coupling, which would split Au 5d, Se 4p and Sn 5p."], "values": {"filled_shells": {"Au 5d": {"electrons_per_atom": 9.6, "centre_eV": -4.95, "lower_mark_eV": -5.9, "upper_mark_eV": -3.8}, "Sn 5s": {"electrons_per_atom": 1.8, "centre_eV": -6.64, "lower_mark_eV": -9.5, "upper_mark_eV": -1.4}, "Sn 5p": {"electrons_per_atom": 2.1, "centre_eV": null, "lower_mark_eV": null, "upper_mark_eV": -0.8}, "Se 4p": {"electrons_per_atom": 4.4, "centre_eV": -3.77, "lower_mark_eV": -7.3, "upper_mark_eV": -1.5}}, "states_at_the_fermi_level_per_eV_per_atom": 0.27, "mean_states_per_eV_per_atom_in_ranges_from_the_fermi_level": {"−1.5 to 0 eV": 0.32, "−0.3 to 0 eV": 0.27, "0 to 0.3 eV": 0.26, "0 to 1.5 eV": 0.4}, "shares_at_the_fermi_level_percent": {"Sn 5p": 58, "Se 4p": 14, "Sn 5s": 13, "Au 5d": 5, "the rest": 10}, "states_at_the_fermi_level_per_eV_per_atom_of_its_element": {"Au 5d": 0.076, "Sn 5s": 0.073, "Sn 5p": 0.32, "Se 4p": 0.12}}, "structure": {"cell": {"a": 4.115, "c": 17.504}, "sites": [["Au", "2a", 0, 0, 0], ["Sn", "2b", 0, 0, 0.5], ["Sn", "4e", 0, 0, 0.1592], ["Se", "4e", 0, 0, 0.3268]], "relaxed_in": "r²SCAN+rVV10", "starting_structure": "a calculated one from the Alexandria database"}, "ground_state": {"method": "r²SCAN+rVV10", "program": "our DFT code", "energy_above_hull_meV_per_atom": 44, "magnetic_order": "none"}, "notes_on_the_results": {"notes": ["Part of Sn 5p lies far down, among the s bands, which pull its lower mark down to −10.5 eV, and can pull its centre too, which comes out at −4.00 eV, so neither is given as a value.", "Within 1.5 eV of the Fermi level the density of states, per eV and atom and averaged over about 0.1 eV, is highest (0.57) at +1.20 eV. Within 1.5 eV of the Fermi level it is lowest (0.26) at +0.15 eV."]}, "run_times": {"this_property": ["Our DFT code, r²SCAN+rVV10 single point with density of states (6 atoms, 9×9×9 k-mesh, 16×16×16 k-mesh for the density of states): 20 s on 16 vCPUs (AMD EPYC)."]}}